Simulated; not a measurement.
{"formula": "Cs2HgI4", "space_group": "P2_1/m", "property": "band gap under pressure", "method": {"name": "r²SCAN+rVV10, from cells of slightly less and more volume with the shape and atoms relaxed, at 0 K", "program": "dft", "known_error": "In our tests of r²SCAN on nine mostly stiff crystals without moments, the gap's dE/d ln V was on average 1.0 eV from the measured one and its dE/dP 7 meV per GPa, though a soft crystal's error per GPa can be many times that."}, "notes": ["The slopes leave out spin–orbit coupling, which can change them.", "The remaining notes are on the crystal's structure and ground state.", "A measured crystal that otherwise matches it is reported with a distortion to a lower symmetry, which the calculated one lacks.", "The gap of a halide in r²SCAN+rVV10 is typically 25 to 35% too narrow, by our tests.", "With spin–orbit coupling a gap in r²SCAN+rVV10 is usually too narrow, so it needn't be nearer the real one than the gap without."], "caution": "The crystal's structure or ground state is in some doubt; see the notes after the results.", "values": {"gap_slope_with_pressure_meV_per_GPa": -201, "gap_slope_with_log_volume_eV": 2.12, "least_direct_gap_slope_with_log_volume_eV": 2.12, "hydrostatic_bulk_modulus_GPa": 10.6}, "structure": {"cell": {"a": 7.736, "b": 8.291, "c": 10.994, "beta": 110.5}, "sites": [["Cs", "2e", 0.1578, 0.25, 0.4643], ["Cs", "2e", 0.7075, 0.25, 0.9084], ["Hg", "2e", 0.5906, 0.25, 0.2779], ["I", "2e", 0.2143, 0.25, 0.1364], ["I", "2e", 0.6907, 0.25, 0.5531], ["I", "4f", 0.235, 0.0169, 0.7863]], "relaxed_in": "r²SCAN+rVV10", "starting_structure": "a measured one from the Crystallography Open Database"}, "ground_state": {"method": "r²SCAN+rVV10", "program": "dft", "energy_above_hull_meV_per_atom": 0, "band_gap_eV": 2.23, "band_gap_with_spin_orbit_eV": 2.05, "magnetic_order": "none"}, "notes_on_the_results": {"notes": ["With 2% less and more volume (steps of 0.02 in ln V), and the shape and atoms relaxed, the pressure changes by +0.23 and −0.20 GPa, which is a bulk modulus of 10.6 GPa. Each 1% of volume changes a by 0.47%, b by 0.35% and c by 0.29%, and the angles too.", "The r²SCAN+rVV10 gap changes by −42 meV when squeezed and by +43 meV when stretched, so dE/d ln V is 2.12 eV and dE/dP is −200.7 meV per GPa.", "The gap stays direct, so the least direct gap has nearly the same slope.", "The remaining notes are on the crystal's structure and ground state.", "Its volume ends 7% smaller than in the measured structure from which it began, which is beyond the usual error.", "The crystal's relaxation began in space group P2_1 with 14 atoms in the primitive cell, and ended within 0.03 Å of the higher symmetry of space group P2_1/m."]}, "run_times": {"this_property": ["r²SCAN+rVV10 relaxation in a fixed cell, 7 runs (14 atoms, 72 k-points): from 27 s (1 step) to 74 s (6 steps) on 16 vCPUs (AMD EPYC), summing to 6.1 min.", "r²SCAN+rVV10 single point with band energies, 3 runs (14 atoms, bands at 42 k-points): from 22 s (20 k-points) to 27 s (18 k-points) on 16 vCPUs (AMD EPYC), summing to 71 s.", "Together these used 1.9 vCPU-hours."]}}